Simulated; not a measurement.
{"formula": "SrCaNiSi", "space_group": "R3m", "property": "plasma frequency and Fermi velocity", "method": {"name": "r²SCAN+rVV10", "program": "The DFT code and BoltzTraP2 26.3.1", "known_error": "In our tests on 28 metals, its plasma frequencies missed the measured ones by 13% in the median and were mostly too high, most of all in the magnets Fe and FeSn, at 1.7 and 2.6 times the measured."}, "notes": ["BoltzTraP2 interpolated the bands from 213 irreducible k-points. The sums over the Fermi surface are at 300 K, without spin–orbit coupling. The plasma frequency is Drude's, unscreened. All electrons are taken to have one mean free path λ, which isn't calculated. Correlations that make electrons heavier are left out."], "values": {"plasma_frequency_eV": 3.3, "rms_fermi_velocity_1e5_m_per_s": 3.98, "resistivity_times_mean_free_path_1e-16_ohm_m2": 21.4, "lowest_plasma_frequency_eV": 1.47, "highest_plasma_frequency_eV": 3.9, "resistivity_times_mean_free_path_along_best_axis_1e-16_ohm_m2": 16.2, "resistivity_times_mean_free_path_along_worst_axis_1e-16_ohm_m2": 60.7}, "structure": {"cell": {"a": 4.049, "c": 23.61}, "sites": [["Sr", "3a", 0, 0, 0], ["Ca", "3a", 0, 0, 0.1703], ["Ni", "3a", 0, 0, 0.757], ["Si", "3a", 0, 0, 0.4236]], "relaxed_in": "r²SCAN+rVV10", "starting_structure": "a calculated one from the Alexandria database"}, "ground_state": {"method": "r²SCAN+rVV10", "program": "dft", "energy_above_hull_meV_per_atom": 71, "magnetic_order": "none"}, "notes_on_the_results": {"notes": ["The plasma frequency is 3.90 eV in the ab plane and 1.47 along c, with a root mean square of 3.30. On their own k-mesh, these sums have 0.74 states per eV and atom at the Fermi level.", "The resistivity times λ is 16.2 × 10⁻¹⁶ Ω m² in the ab plane and 60.7 along c, with a harmonic mean of 21.4."]}, "run_times": {"this_property": ["r²SCAN+rVV10 single point with band energies, 2 runs (4 atoms, 400 k-points): 13 s (bands at 80 k-points) and 22 s (bands at 213 k-points) on 4 vCPUs (AMD EPYC).", "r²SCAN+rVV10 single point with band energies (4 atoms, 400 k-points, bands at 320 k-points): 11 s on 16 vCPUs (AMD EPYC).", "BoltzTraP2, band interpolation and Boltzmann transport, 2 runs (4 atoms, 4 bands): 6 s (213 irreducible k-points) and 7 s (80 irreducible k-points) on 4 vCPUs (AMD EPYC).", "Together these used 6.1 vCPU-minutes."]}}